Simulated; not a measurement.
{"formula": "MgNiIn3", "space_group": "P2_1/m", "property": "Bader charges", "method": {"name": "r²SCAN, with Bader's analysis of the density", "program": "our DFT code", "known_error": "In our tests on over 100 crystals, our DFT code's and VASP's mean charges of an element differed by 0.01 e in the median, and by about 0.3 e at most, in perchlorates, where our DFT code's match a calculation with all the electrons."}, "notes": ["Sites are numbered by element in the order of the structure's list, and are given only where an element's atoms differ by 0.05 e or more.", "A Bader charge is not an oxidation state: in a salt it's usually smaller, and in an alloy it also counts how the atoms share the space.", "Our own script averages the atoms' charges, and gives any maximum of the density on a bond between two like atoms of a non-metal or metalloid to those atoms.", "Electrons between the atoms, as in an electride, count as an atom's unless the density has a maximum there."], "structure": {"cell": {"a": 6.522, "b": 4.182, "c": 7.869, "beta": 104}, "sites": [["Mg", "2e", 0.2253, 0.25, 0.1799], ["Ni", "2e", 0.4785, 0.25, 0.7525], ["In", "2e", 0.0678, 0.25, 0.6811], ["In", "2e", 0.6446, 0.25, 0.4669], ["In", "2e", 0.6846, 0.25, 0.0791]], "relaxed_in": "r²SCAN", "starting_structure": "a calculated one from the Alexandria database"}, "values": {"mean_charges_e": {"Mg": 1.46, "Ni": -0.9, "In": -0.19}, "charges_of_unlike_sites_e": {"In1": -0.27, "In2": 0.01, "In3": -0.31}, "mean_basin_volumes_Å3": {"Mg": 8.6, "Ni": 18.6, "In": 25.7}}, "ground_state": {"method": "r²SCAN", "program": "our DFT code", "energy_above_hull_meV_per_atom": 69, "magnetic_order": "none"}, "run_times": {"this_property": ["Our DFT code, r²SCAN single point with Bader charges (10 atoms, 420 k-points): 20 s on 16 vCPUs (AMD EPYC)."]}}